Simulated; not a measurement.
{"material": "amorphous SiO₂/largely crystalline HfO₂ with an oxide layer of 75% Sm and 25% Ga", "family": "dipole layers between amorphous silica and largely crystalline hafnia", "design": {"dopant": "Sm", "codopant": "Ga", "share": 25}, "added_cations_1e14_per_cm2": {"Ga": 1.81, "Sm": 5.44}, "method": "Learned potentials made this structure. NEP89 quenched the two films, and PET-MAD relaxed them, and then, with every mass set to 25 u, melted the middle of the stack at 5000 K, held it at 3200 K for 4.5 ps, cooled it to 1400 K in 9 ps and then to 100 K, and relaxed it. r²SCAN in our DFT code at 500 eV (PAW, Γ point, dipole correction) then relaxed it for up to 12 steps, towards 0.12 eV/Å. Atoms tagged 0 stayed where the potentials put them, and those tagged 2 moved as one body. The undoped stacks' and crystalline oxides' values were calculated beforehand in our DFT code, with the same PAW files. A threshold shift is the vacuum step of a blank, which is the same stack with a layer of HfO₂, less this stack's. The learned potential is poor for open 4f shells, so it melted Y in place of Sm, and only the DFT relaxation tells the two apart. There Sm is trivalent, with its 4f electrons held in the core, so their levels are left out of the gap.", "check_against_measurements": "This method missed its check: for six elements, differences between mean shifts were 0.32 V off, where 0.25 was allowed and predicting no change gives 0.44. That supports a large change's direction, and not its size. The other quantities are unchecked. No measured shift was compared for Ga. No measured shift was compared for Sm.", "limits": "There is no silicon channel, gate metal or fixed charge, and the layer was put at the interface by hand. The potentials have no explicit long-range electrostatics. PET-MAD's energies favour large dipoles more than r²SCAN's do, so it probably exaggerates differences between layers. The slab's free faces can set its gap. The melt's height is fixed by an assumed volume for each oxide, which the added thickness mostly repeats.", "note": "This is one small glass. Its step scatters from glass to glass by 0.6 to 1.2 V, depending on the layer, so only the mean of many is a prediction. A state's shares are as our DFT code divides it among the atoms, and another division would give other shares.", "caution": "Some of these results are doubtful; see the notes after them.", "zero_of_the_shifts": "The blank only adds HfO₂ to HfO₂, which should shift nothing, yet its vacuum step lies 0.26 ± 0.05 V from that of the stack with no layer, for an unknown cause. So the zero of these shifts is unsure by about that much, and those from the blank were mostly more negative than the measured ones.", "threshold_shift_of_all_cells_V": {"mean": -0.354, "standard_error": 0.072, "cells": 126, "mean_from_the_stack_with_no_layer": -0.102}, "r2SCAN": {"vacuum_step_hafnia_less_silica_eV": -1.342, "slab_gap_eV": 4.278, "highest_filled_state_shares": {"Si": 0.03, "O": 0.94, "Hf": 0.01, "Ga": 0.0, "Sm": 0.02}, "lowest_empty_state_shares": {"Si": 0.01, "O": 0.43, "Hf": 0.43, "Ga": 0.01, "Sm": 0.11}, "threshold_shift_V": -1.06, "largest_force_left_eV_per_angstrom": 0.106, "dopants": {"Ga": {"effective_coordination_number": 4.28, "oxygen_bond_angstrom": 1.879, "share_of_its_oxygens_on_Si": 0.29, "share_of_its_oxygens_on_Hf": 0.29}, "Sm": {"effective_coordination_number": 5.3, "oxygen_bond_angstrom": 2.32, "share_of_its_oxygens_on_Si": 0.46, "share_of_its_oxygens_on_Hf": 0.57}}, "Si_O_Si_bridges": 39, "oxygens_on_one_Si": 18, "O_O_bonds": 0}, "structure_from_the_learned_potentials": {"cell_angstrom": [10.5, 10.5, 29.0], "elements": "Si O O O O O Si Si Si O O Si O O O O Si O Si O O Si Si O O O Si O O Si O O Si Si O Si O Si O O Si Si Si O O O O O Si O O O O O O O O O Si O O O Si O Si O Si O O O Si O Hf Hf Hf O O O O O O O O O O O O Hf Hf Hf O O Hf Hf Hf O Hf Hf O Hf Hf O O O O O Hf O O O Hf Hf O Hf O O O Hf O Hf O O O O O O O O Hf O O O O O O Hf Hf Hf O Hf O O O O O Ga O Sm Sm O O Sm O O Sm Sm O O O O O Sm Ga O", "tags": "11100010111010010101100000010100011110001100100101010010101101101001010122221122211221111112112221212121112211112111221221111222221221212221112211111111111111111111", "positions_angstrom": [[8.253, 5.762, 11.3], [8.912, 5.159, 9.969], [4.852, 10.229, 10.154], [1.648, 9.165, 5.727], [3.771, 7.743, 5.349], [7.476, 1.032, 5.99], [4.534, 2.204, 12.76], [8.667, 5.42, 8.403], [5.97, 1.382, 17.238], [0.494, 0.358, 12.927], [4.739, 4.748, 10.705], [5.131, 8.196, 6.136], [0.165, 8.657, 11.71], [7.151, 5.95, 8.284], [3.136, 3.356, 7.293], [6.17, 2.365, 12.731], [9.757, 3.975, 6.381], [10.365, 7.812, 14.202], [4.71, 3.02, 7.265], [2.514, 3.909, 9.55], [0.814, 2.907, 12.989], [0.182, 9.459, 6.343], [2.316, 7.725, 6.046], [6.136, 0.165, 8.012], [9.752, 8.157, 6.006], [8.655, 4.036, 7.57], [6.038, 0.501, 6.453], [2.448, 9.86, 11.214], [9.465, 2.635, 5.576], [10.236, 1.777, 13.35], [4.958, 1.707, 6.327], [1.26, 6.576, 5.626], [10.224, 6.617, 6.191], [3.928, 9.23, 10.984], [9.195, 5.668, 16.489], [4.083, 3.458, 10.042], [6.122, 2.986, 17.701], [5.891, 5.716, 7.295], [1.317, 1.88, 8.594], [0.708, 3.971, 7.098], [6.378, 10.496, 9.605], [8.095, 5.043, 13.907], [0.189, 0.71, 8.753], [9.818, 6.382, 7.762], [7.04, 10.338, 12.839], [0.458, 9.828, 7.919], [9.933, 0.17, 5.627], [7.01, 1.218, 10.53], [9.016, 1.282, 6.344], [1.204, 4.011, 15.914], [6.062, 6.858, 6.12], [0.094, 0.333, 10.319], [9.345, 1.273, 7.964], [4.539, 5.926, 8.186], [3.748, 7.769, 10.062], [2.402, 7.455, 7.656], [7.729, 4.671, 12.347], [9.585, 5.311, 5.453], [0.896, 10.122, 11.554], [7.122, 4.166, 14.878], [4.741, 8.423, 7.707], [4.677, 8.667, 12.299], [0.256, 7.298, 12.704], [5.104, 2.772, 8.809], [7.283, 1.336, 12.147], [5.697, 9.625, 5.63], [1.774, 3.389, 8.163], [9.428, 6.669, 11.97], [5.662, 4.224, 6.695], [0.62, 7.366, 17.82], [3.788, 7.325, 8.463], [7.397, 9.289, 9.905], [4.265, 4.346, 23.211], [7.765, 9.598, 23.229], [6.014, 1.681, 22.114], [7.765, 0.566, 21.837], [2.58, 2.867, 17.934], [4.709, 5.141, 16.317], [6.016, 8.304, 23.598], [4.266, 3.093, 21.626], [7.768, 8.347, 21.644], [4.858, 6.111, 13.938], [7.395, 0.813, 17.885], [6.012, 5.493, 23.644], [6.011, 0.247, 23.65], [4.222, 0.76, 13.362], [6.061, 2.051, 20.064], [4.293, 8.29, 19.408], [2.553, 0.722, 17.693], [5.341, 9.892, 14.362], [4.563, 1.051, 18.048], [4.265, 0.565, 21.829], [9.368, 0.413, 17.451], [0.784, 2.729, 19.414], [4.264, 9.6, 23.226], [0.764, 0.567, 21.83], [0.764, 4.347, 23.216], [9.518, 5.926, 18.419], [4.267, 8.345, 21.642], [4.277, 2.779, 19.402], [7.763, 4.345, 23.214], [9.168, 2.661, 17.561], [2.515, 0.25, 23.647], [5.748, 0.859, 15.744], [9.355, 9.63, 19.029], [0.626, 1.034, 18.248], [2.516, 6.936, 22.123], [9.511, 3.054, 23.589], [9.478, 2.002, 20.024], [7.803, 7.394, 17.805], [0.875, 8.414, 19.498], [7.598, 8.562, 19.515], [9.518, 8.306, 23.6], [8.388, 7.747, 15.751], [2.549, 9.538, 18.899], [1.974, 10.417, 16.105], [7.765, 5.821, 21.831], [9.514, 1.684, 22.118], [6.816, 8.751, 15.276], [9.516, 6.937, 22.124], [2.516, 5.494, 23.644], [2.457, 7.226, 19.997], [4.389, 7.287, 17.691], [9.821, 1.83, 14.95], [0.547, 4.62, 18.772], [2.516, 3.054, 23.582], [0.76, 3.094, 21.632], [9.516, 0.249, 23.651], [2.515, 1.683, 22.112], [7.764, 3.094, 21.629], [4.221, 4.686, 19.057], [9.514, 5.494, 23.644], [0.766, 5.818, 21.83], [2.531, 1.832, 20.065], [0.765, 8.344, 21.642], [9.815, 3.664, 15.898], [0.765, 9.6, 23.225], [6.015, 6.936, 22.122], [6.014, 3.052, 23.583], [7.763, 2.769, 19.224], [6.021, 7.032, 19.956], [4.033, 3.456, 13.756], [4.266, 5.819, 21.825], [2.515, 8.306, 23.596], [7.932, 4.747, 19.026], [5.317, 4.458, 14.703], [3.902, 2.377, 11.263], [4.984, 6.486, 11.814], [1.802, 4.553, 13.851], [9.636, 4.618, 14.123], [7.068, 6.861, 11.168], [5.962, 5.613, 18.14], [8.816, 1.771, 12.48], [9.549, 7.213, 20.002], [2.522, 5.103, 17.476], [1.369, 8.403, 15.749], [5.902, 9.495, 19.363], [1.552, 6.392, 12.642], [9.586, 9.353, 16.241], [7.852, 6.62, 14.15], [3.934, 8.705, 15.132], [8.122, 8.729, 11.738], [4.194, 6.94, 15.577], [2.394, 6.412, 15.641]]}, "structure_after_r2SCAN": {"cell_angstrom": [10.5, 10.5, 29.0], "elements": "Si O O O O O Si Si Si O O Si O O O O Si O Si O O Si Si O O O Si O O Si O O Si Si O Si O Si O O Si Si Si O O O O O Si O O O O O O O O O Si O O O Si O Si O Si O O O Si O Hf Hf Hf O O O O O O O O O O O O Hf Hf Hf O O Hf Hf Hf O Hf Hf O Hf Hf O O O O O Hf O O O Hf Hf O Hf O O O Hf O Hf O O O O O O O O Hf O O O O O O Hf Hf Hf O Hf O O O O O Ga O Sm Sm O O Sm O O Sm Sm O O O O O Sm Ga O", "tags": "11100010111010010101100000010100011110001100100101010010101101101001010122221122211221111112112221212121112211112111221221111222221221212221112211111111111111111111", "positions_angstrom": [[8.252, 5.646, 11.255], [8.934, 5.055, 9.935], [4.835, 10.214, 10.149], [1.648, 9.165, 5.727], [3.771, 7.743, 5.349], [7.476, 1.032, 5.99], [4.452, 2.039, 12.625], [8.667, 5.42, 8.403], [5.997, 1.265, 17.056], [0.336, 0.148, 12.887], [4.711, 4.615, 10.718], [5.131, 8.196, 6.136], [0.16, 8.506, 11.613], [7.151, 5.95, 8.284], [3.136, 3.356, 7.293], [6.068, 2.329, 12.584], [9.757, 3.975, 6.381], [10.225, 7.66, 14.094], [4.71, 3.02, 7.265], [2.49, 3.919, 9.542], [0.794, 2.697, 12.954], [0.182, 9.459, 6.343], [2.316, 7.725, 6.046], [6.136, 0.165, 8.012], [9.752, 8.157, 6.006], [8.655, 4.036, 7.57], [6.038, 0.501, 6.453], [2.427, 9.78, 11.233], [9.465, 2.635, 5.576], [10.168, 1.622, 13.297], [4.958, 1.707, 6.327], [1.26, 6.576, 5.626], [10.224, 6.617, 6.191], [3.926, 9.201, 10.978], [9.125, 5.41, 16.346], [4.036, 3.379, 10.007], [6.217, 2.851, 17.506], [5.891, 5.716, 7.295], [1.317, 1.88, 8.594], [0.708, 3.971, 7.098], [6.367, 10.475, 9.592], [7.948, 4.778, 13.814], [0.189, 0.71, 8.753], [9.818, 6.382, 7.762], [6.956, 10.374, 12.705], [0.458, 9.828, 7.919], [9.933, 0.17, 5.627], [7.005, 1.248, 10.418], [9.016, 1.282, 6.344], [1.157, 3.894, 15.82], [6.062, 6.858, 6.12], [0.09, 0.272, 10.302], [9.345, 1.273, 7.964], [4.539, 5.926, 8.186], [3.735, 7.757, 10.052], [2.402, 7.455, 7.656], [7.576, 4.556, 12.22], [9.585, 5.311, 5.453], [0.858, 9.996, 11.509], [6.978, 3.892, 14.766], [4.741, 8.423, 7.707], [4.707, 8.626, 12.269], [0.243, 7.166, 12.621], [5.104, 2.772, 8.809], [7.235, 1.349, 12.034], [5.697, 9.625, 5.63], [1.774, 3.389, 8.163], [9.463, 6.435, 11.969], [5.662, 4.224, 6.695], [0.594, 7.096, 17.665], [3.788, 7.325, 8.463], [7.374, 9.269, 9.916], [4.209, 4.068, 22.998], [7.709, 9.321, 23.016], [5.959, 1.404, 21.901], [7.709, 0.289, 21.624], [2.488, 2.701, 17.83], [4.528, 4.832, 16.182], [5.961, 8.027, 23.385], [4.21, 2.816, 21.413], [7.713, 8.07, 21.431], [4.729, 5.853, 13.873], [7.388, 0.649, 17.723], [5.957, 5.216, 23.43], [5.956, -0.03, 23.437], [4.185, 0.588, 13.208], [6.005, 1.825, 19.86], [4.268, 8.03, 19.202], [2.575, 0.565, 17.5], [5.384, 9.786, 14.209], [4.569, 0.951, 17.829], [4.209, 0.288, 21.616], [9.356, 0.232, 17.313], [0.72, 2.479, 19.195], [4.208, 9.323, 23.013], [0.709, 0.29, 21.617], [0.709, 4.07, 23.003], [9.493, 5.69, 18.263], [4.211, 8.068, 21.429], [4.203, 2.574, 19.259], [7.708, 4.068, 23.001], [9.271, 2.48, 17.492], [2.459, -0.027, 23.434], [5.799, 0.769, 15.554], [9.319, 9.397, 18.866], [0.637, 0.735, 18.064], [2.461, 6.658, 21.91], [9.456, 2.776, 23.376], [9.434, 1.672, 19.832], [7.784, 7.228, 17.568], [0.819, 8.209, 19.291], [7.557, 8.329, 19.304], [9.462, 8.029, 23.386], [8.454, 7.579, 15.535], [2.517, 9.26, 18.573], [2.141, 10.415, 15.816], [7.71, 5.544, 21.618], [9.458, 1.407, 21.905], [7.077, 8.728, 14.827], [9.46, 6.66, 21.911], [2.461, 5.217, 23.431], [2.404, 6.967, 19.766], [4.326, 7.02, 17.491], [9.755, 1.597, 14.894], [0.474, 4.414, 18.714], [2.46, 2.777, 23.369], [0.704, 2.816, 21.419], [9.46, -0.028, 23.438], [2.459, 1.406, 21.899], [7.708, 2.817, 21.416], [4.236, 4.47, 18.952], [9.459, 5.217, 23.431], [0.711, 5.541, 21.617], [2.475, 1.537, 19.864], [0.709, 8.067, 21.429], [9.802, 3.471, 15.778], [0.709, 9.323, 23.012], [5.96, 6.659, 21.909], [5.958, 2.775, 23.37], [7.749, 2.546, 19.11], [5.983, 6.804, 19.744], [3.922, 3.212, 13.666], [4.21, 5.542, 21.612], [2.459, 8.029, 23.383], [7.958, 4.515, 18.925], [5.192, 4.183, 14.608], [3.785, 2.239, 11.152], [5.056, 6.398, 11.784], [1.877, 4.425, 13.758], [9.475, 4.313, 13.982], [7.152, 6.81, 11.071], [6.009, 5.317, 17.868], [8.766, 1.745, 12.411], [9.484, 6.996, 19.81], [2.442, 5.092, 17.487], [1.392, 8.364, 15.59], [5.848, 9.249, 19.092], [1.607, 6.386, 12.606], [9.68, 9.172, 16.148], [7.714, 6.344, 14.107], [4.102, 8.528, 15.066], [8.154, 8.702, 11.804], [4.138, 6.736, 15.466], [2.332, 6.312, 15.5]]}, "notes_on_the_results": {"known_limit": "Where our DFT code holds a lanthanide's 4f shell in the core, it uses pslibrary's PAW files with an added f projector. That projector was set by agreement with VASP, so a repeat in VASP isn't wholly independent. "}, "run_times": ["melt and quench of 2 cells with the learned potential PET-MAD, 64 runs (164 atoms): 3,313 to 5,301 s each on 4 vCPUs (AMD EPYC, Intel Xeon).", "r²SCAN relaxation in our DFT code, 128 runs (164 atoms): 157 to 1,051 s each on 16 vCPUs (AMD EPYC, Intel Xeon).", "HSE06 single point in our DFT code, 4 runs (164 atoms): 526 to 1,251 s each on 16 vCPUs (AMD EPYC, Intel Xeon)."]}